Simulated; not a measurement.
{"series": "A free film of a compound in the phase polar orthorhombic (Pca2₁) with (101) faces, 7 layers of cations thick, at its crystal's own lattice, bare", "what_changes": "the compound", "about": "These values are gathered from the members' own records, and the series may have further members that aren't given here. A pair of members is compared in the methods that have both. The methods disagree on it if two put it in opposite orders, each by more than any stated margin, and it's otherwise too close to tell if one is within that margin. Signs are counted likewise. A percentage is null where the mean size is within the margin. Agreement between methods doesn't show that they're right.", "quantities": [{"quantity": "the film's energy over the compound's usual crystal, in meV per cation", "methods_and_checks": ["Single points, in VASP unless another code is named, on r²SCAN+rVV10 structures that the learned potential PET-MAD searched, at 0 K with static nuclei. One-shot HSE06 is HSE06's energy and levels on r²SCAN+rVV10's orbitals, without self-consistency. r²SCAN+rVV10's bare surface energies, as means over Wulff shapes, against 17 measured on oxides, nearly all by calorimetry on powders: 28% off on average (our mark is 25%), and 7 are too large in size; the changes between them are 79% off (mark 50%), and 37 of 49 go the right way. This missed our marks. The measurements disagree too: monoclinic ZrO2 has 3.45 J/m² by its heat of solution (Radha et al., 2009), and 1.93 by that of adsorbing water (Drazin and Castro, 2015). r²SCAN+rVV10's shifts of the outer atoms, against 18 from diffraction on TiO2, Al2O3, MgO and ZnO: 64% off on average (our mark is 40%), and 12 are too large in size; 16 of 18 have the right sign. This missed our marks. A search with twice the effort, from another seed, found a lower form, by over 0.02 J/m², in 0 of 40 bare films that keep their phase. The largest gain was 0.00 J/m², or 0% of their mean surface energy. The records give the forms so found, but a film with no such start may have missed as much."], "members": [{"member": "HfO2", "note": "A film that we count as having left this phase is 0.03 J/m² lower in r²SCAN+rVV10. Its faces have over 11 μC/cm² of uncancelled charge.", "r²SCAN+rVV10": 802.4, "r²SCAN": 732.2, "PBEsol": 688.6, "LDA": 753.5, "one-shot HSE06": 689.4, "HSE06": 687.5}, {"member": "ZrO2", "note": "A film that we count as having left this phase is 0.09 J/m² lower in r²SCAN+rVV10. Its faces have over 11 μC/cm² of uncancelled charge.", "r²SCAN+rVV10": 732.0, "r²SCAN": 666.9, "PBEsol": 632.8, "LDA": 702.0, "one-shot HSE06": 642.6, "HSE06": 642.2}, {"member": "Hf0.5Zr0.5O2", "note": "A film that we count as having left this phase is 0.03 J/m² lower in r²SCAN+rVV10. Its faces have over 11 μC/cm² of uncancelled charge.", "r²SCAN+rVV10": 755.2, "r²SCAN": 687.7, "PBEsol": 649.2, "LDA": 711.3, "one-shot HSE06": 651.5, "HSE06": 649.5}], "agreement": {"margin": 3.0, "all methods": {"on_each_member's_sign": {"agree": 3, "disagree": 0}, "on_each_pair's_order": {"agree": 3, "disagree": 0}}, "r²SCAN against r²SCAN+rVV10": {"on_each_member's_sign": {"agree": 3, "disagree": 0}, "on_each_pair's_order": {"agree": 3, "disagree": 0}, "mean_difference": -67.6, "mean_absolute_difference_as_percent_of_the_mean_size": 8.9, "mean_absolute_difference_in_changes_between_members_as_percent_of_their_mean_size": 7.2}, "PBEsol against r²SCAN+rVV10": {"on_each_member's_sign": {"agree": 3, "disagree": 0}, "on_each_pair's_order": {"agree": 3, "disagree": 0}, "mean_difference": -106.0, "mean_absolute_difference_as_percent_of_the_mean_size": 13.9, "mean_absolute_difference_in_changes_between_members_as_percent_of_their_mean_size": 20.7}, "LDA against r²SCAN+rVV10": {"on_each_member's_sign": {"agree": 3, "disagree": 0}, "on_each_pair's_order": {"agree": 3, "disagree": 0}, "mean_difference": -40.9, "mean_absolute_difference_as_percent_of_the_mean_size": 5.4, "mean_absolute_difference_in_changes_between_members_as_percent_of_their_mean_size": 26.8}, "one-shot HSE06 against r²SCAN+rVV10": {"on_each_member's_sign": {"agree": 3, "disagree": 0}, "on_each_pair's_order": {"agree": 3, "disagree": 0}, "mean_difference": -102.0, "mean_absolute_difference_as_percent_of_the_mean_size": 13.4, "mean_absolute_difference_in_changes_between_members_as_percent_of_their_mean_size": 33.5}, "HSE06 against r²SCAN+rVV10": {"on_each_member's_sign": {"agree": 3, "disagree": 0}, "on_each_pair's_order": {"agree": 3, "disagree": 0}, "mean_difference": -103.0, "mean_absolute_difference_as_percent_of_the_mean_size": 13.6, "mean_absolute_difference_in_changes_between_members_as_percent_of_their_mean_size": 35.7}}}, {"quantity": "the film's gap, in eV", "methods_and_checks": ["Single points, in VASP unless another code is named, on r²SCAN+rVV10 structures that the learned potential PET-MAD searched, at 0 K with static nuclei. One-shot HSE06 is HSE06's energy and levels on r²SCAN+rVV10's orbitals, without self-consistency. The crystals' ionisation energies in HSE06, one-shot or self-consistent, against 9 from photoemission on oxides and GaN: 7% off on average (our mark is 10%), and 3 are too large in size; the changes between them are 71% off (mark 50%), and 24 of 27 go the right way. This missed our marks. A search with twice the effort, from another seed, found a lower form, by over 0.02 J/m², in 0 of 40 bare films that keep their phase. The largest gain was 0.00 J/m², or 0% of their mean surface energy. The records give the forms so found, but a film with no such start may have missed as much. One-shot gaps are wider than self-consistent ones by 10% in TiO2, 32% in CeO2, and within 5% of them in our other compounds that had both."], "members": [{"member": "HfO2", "note": "A film that we count as having left this phase is 0.03 J/m² lower in r²SCAN+rVV10. Its faces have over 11 μC/cm² of uncancelled charge.", "r²SCAN+rVV10": 2.54, "one-shot HSE06": 3.59, "HSE06": 3.36}, {"member": "ZrO2", "note": "A film that we count as having left this phase is 0.09 J/m² lower in r²SCAN+rVV10. Its faces have over 11 μC/cm² of uncancelled charge.", "r²SCAN+rVV10": 3.15, "one-shot HSE06": 4.34, "HSE06": 4.17}, {"member": "Hf0.5Zr0.5O2", "note": "A film that we count as having left this phase is 0.03 J/m² lower in r²SCAN+rVV10. Its faces have over 11 μC/cm² of uncancelled charge.", "r²SCAN+rVV10": 2.93, "one-shot HSE06": 4.05, "HSE06": 3.79}], "agreement": {"margin": 0.05, "all methods": {"on_each_member's_sign": {"agree": 3, "disagree": 0}, "on_each_pair's_order": {"agree": 3, "disagree": 0}}, "one-shot HSE06 against r²SCAN+rVV10": {"on_each_member's_sign": {"agree": 3, "disagree": 0}, "on_each_pair's_order": {"agree": 3, "disagree": 0}, "mean_difference": 1.12, "mean_absolute_difference_as_percent_of_the_mean_size": 39.0, "mean_absolute_difference_in_changes_between_members_as_percent_of_their_mean_size": 23.0}, "HSE06 against r²SCAN+rVV10": {"on_each_member's_sign": {"agree": 3, "disagree": 0}, "on_each_pair's_order": {"agree": 3, "disagree": 0}, "mean_difference": 0.9, "mean_absolute_difference_as_percent_of_the_mean_size": 31.3, "mean_absolute_difference_in_changes_between_members_as_percent_of_their_mean_size": 32.8}}}, {"quantity": "the vacuum's level beside the polarisation's negative face, over that beside its positive one, in eV", "methods_and_checks": ["Single points, in VASP unless another code is named, on r²SCAN+rVV10 structures that the learned potential PET-MAD searched, at 0 K with static nuclei. One-shot HSE06 is HSE06's energy and levels on r²SCAN+rVV10's orbitals, without self-consistency. It hasn't been checked against measurements. A search with twice the effort, from another seed, found a lower form, by over 0.02 J/m², in 0 of 40 bare films that keep their phase. The largest gain was 0.00 J/m², or 0% of their mean surface energy. The records give the forms so found, but a film with no such start may have missed as much."], "members": [{"member": "HfO2", "note": "A film that we count as having left this phase is 0.03 J/m² lower in r²SCAN+rVV10. Its faces have over 11 μC/cm² of uncancelled charge.", "r²SCAN+rVV10": 2.31, "r²SCAN": 2.32, "PBEsol": 2.12, "LDA": 2.11}, {"member": "ZrO2", "note": "A film that we count as having left this phase is 0.09 J/m² lower in r²SCAN+rVV10. Its faces have over 11 μC/cm² of uncancelled charge.", "r²SCAN+rVV10": 1.8, "r²SCAN": 1.8, "PBEsol": 1.66, "LDA": 1.67}, {"member": "Hf0.5Zr0.5O2", "note": "A film that we count as having left this phase is 0.03 J/m² lower in r²SCAN+rVV10. Its faces have over 11 μC/cm² of uncancelled charge.", "r²SCAN+rVV10": 1.91, "r²SCAN": 1.92, "PBEsol": 1.77, "LDA": 1.76}], "agreement": {"margin": 0.05, "all methods": {"on_each_member's_sign": {"agree": 3, "disagree": 0}, "on_each_pair's_order": {"agree": 3, "disagree": 0}}, "r²SCAN against r²SCAN+rVV10": {"on_each_member's_sign": {"agree": 3, "disagree": 0}, "on_each_pair's_order": {"agree": 3, "disagree": 0}, "mean_difference": 0.00667, "mean_absolute_difference_as_percent_of_the_mean_size": 0.3, "mean_absolute_difference_in_changes_between_members_as_percent_of_their_mean_size": 2.0}, "PBEsol against r²SCAN+rVV10": {"on_each_member's_sign": {"agree": 3, "disagree": 0}, "on_each_pair's_order": {"agree": 3, "disagree": 0}, "mean_difference": -0.157, "mean_absolute_difference_as_percent_of_the_mean_size": 7.8, "mean_absolute_difference_in_changes_between_members_as_percent_of_their_mean_size": 9.8}, "LDA against r²SCAN+rVV10": {"on_each_member's_sign": {"agree": 3, "disagree": 0}, "on_each_pair's_order": {"agree": 3, "disagree": 0}, "mean_difference": -0.16, "mean_absolute_difference_as_percent_of_the_mean_size": 8.0, "mean_absolute_difference_in_changes_between_members_as_percent_of_their_mean_size": 13.7}}}, {"quantity": "the polar shift in the film's middle, as a percentage of the crystal's", "methods_and_checks": ["Single points, in VASP unless another code is named, on r²SCAN+rVV10 structures that the learned potential PET-MAD searched, at 0 K with static nuclei. One-shot HSE06 is HSE06's energy and levels on r²SCAN+rVV10's orbitals, without self-consistency. It hasn't been checked against measurements. A search with twice the effort, from another seed, found a lower form, by over 0.02 J/m², in 0 of 40 bare films that keep their phase. The largest gain was 0.00 J/m², or 0% of their mean surface energy. The records give the forms so found, but a film with no such start may have missed as much."], "members": [{"member": "HfO2", "note": "A film that we count as having left this phase is 0.03 J/m² lower in r²SCAN+rVV10. Its faces have over 11 μC/cm² of uncancelled charge.", "r²SCAN+rVV10": 54.0}, {"member": "ZrO2", "note": "A film that we count as having left this phase is 0.09 J/m² lower in r²SCAN+rVV10. Its faces have over 11 μC/cm² of uncancelled charge.", "r²SCAN+rVV10": 55.0}, {"member": "Hf0.5Zr0.5O2", "note": "A film that we count as having left this phase is 0.03 J/m² lower in r²SCAN+rVV10. Its faces have over 11 μC/cm² of uncancelled charge.", "r²SCAN+rVV10": 52.0}]}]}